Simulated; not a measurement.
{"series": "Capture at the levels of Si_Hf in Hf₀.₅Zr₀.₅O₂ in hafnia's polar orthorhombic form, with Hf and Zr in alternate (001) planes", "what_changes": "the charge", "about": "These values are gathered from the members' own records, and the series may have further members that aren't given here. A pair of members is compared in the methods that have both. The methods disagree on it if two put it in opposite orders, each by more than any stated margin, and it's otherwise too close to tell if one is within that margin. Signs are counted likewise. A percentage is null where the mean size is within the margin. Agreement between methods doesn't show that they're right.", "quantities": [{"quantity": "the level above the valence band, in eV", "methods_and_checks": ["DFT, in supercells of 120 to 224 sites, with the screened hybrid HSE06, r²SCAN with 1/ε∞ of exact exchange (DD-r²SCAN), the middle-range hybrid HISS and plain r²SCAN. Each has its own band edges and its own curves, along the line between the two charges' minima. A small v is a vacancy. HSE06's levels passed their lab check, missing 55 measured ones, mostly in Si, Ge and GaN, by 0.13 eV on average (10% of the gap), while HISS's and r²SCAN's failed it. HSE06's differences within a host missed by 0.14 eV, nearly their own mean size, its only three in oxides were about 0.4 eV too shallow, and no gate oxide or silicon nitride was checked."], "members": [{"member": "(+1/0)", "note": "Its own record has further notes. In Si_Hf(+1), Si has left its site. In Si_Hf(0), Si has left its site.", "HSE06": 1.04, "DD-r²SCAN": 1.44, "HISS": 1.57, "r²SCAN": 0.37}, {"member": "(-1/-2)", "note": "Its own record has further notes.", "HSE06": 4.96, "DD-r²SCAN": 5.54, "HISS": 5.78, "r²SCAN": 4.28}], "agreement": {"margin": 0.03, "all methods": {"on_each_member's_sign": {"disagree": 0}, "on_each_pair's_order": {"disagree": 0}}, "DD-r²SCAN against HSE06": {"on_each_member's_sign": {"disagree": 0}, "on_each_pair's_order": {"disagree": 0}, "mean_difference": 0.49, "mean_absolute_difference_as_percent_of_the_mean_size": 16.3, "mean_absolute_difference_in_changes_between_members_as_percent_of_their_mean_size": 4.6}, "HISS against HSE06": {"on_each_member's_sign": {"disagree": 0}, "on_each_pair's_order": {"disagree": 0}, "mean_difference": 0.675, "mean_absolute_difference_as_percent_of_the_mean_size": 22.5, "mean_absolute_difference_in_changes_between_members_as_percent_of_their_mean_size": 7.4}, "r²SCAN against HSE06": {"on_each_member's_sign": {"disagree": 0}, "on_each_pair's_order": {"disagree": 0}, "mean_difference": -0.675, "mean_absolute_difference_as_percent_of_the_mean_size": 22.5, "mean_absolute_difference_in_changes_between_members_as_percent_of_their_mean_size": 0.3}}}, {"quantity": "the mean of the two charges' relaxation energies, in eV", "methods_and_checks": ["DFT, in supercells of 120 to 224 sites, with the screened hybrid HSE06, r²SCAN with 1/ε∞ of exact exchange (DD-r²SCAN), the middle-range hybrid HISS and plain r²SCAN. Each has its own band edges and its own curves, along the line between the two charges' minima. A small v is a vacancy. These missed their lab check: 20 in HSE06, mostly in GaN, were too large by 0.17 eV on average (53% of their mean), as an offset and not a factor, though changes within a host were good to 28%."], "members": [{"member": "(+1/0)", "note": "Its own record has further notes. In Si_Hf(+1), Si has left its site. In Si_Hf(0), Si has left its site. HSE06's, DD-r²SCAN's and r²SCAN's rest on an extended curve.", "HSE06": 1.47, "DD-r²SCAN": 1.53, "HISS": 1.63, "r²SCAN": 1.25}, {"member": "(-1/-2)", "note": "Its own record has further notes.", "HSE06": 1.17, "DD-r²SCAN": 1.23, "HISS": 1.33, "r²SCAN": 0.98}], "agreement": {"margin": 0.03, "all methods": {"on_each_member's_sign": {"disagree": 0}, "on_each_pair's_order": {"disagree": 0}}, "DD-r²SCAN against HSE06": {"on_each_member's_sign": {"disagree": 0}, "on_each_pair's_order": {"disagree": 0}, "mean_difference": 0.06, "mean_absolute_difference_as_percent_of_the_mean_size": 4.5, "mean_absolute_difference_in_changes_between_members_as_percent_of_their_mean_size": 0.0}, "HISS against HSE06": {"on_each_member's_sign": {"disagree": 0}, "on_each_pair's_order": {"disagree": 0}, "mean_difference": 0.16, "mean_absolute_difference_as_percent_of_the_mean_size": 12.1, "mean_absolute_difference_in_changes_between_members_as_percent_of_their_mean_size": 0.0}, "r²SCAN against HSE06": {"on_each_member's_sign": {"disagree": 0}, "on_each_pair's_order": {"disagree": 0}, "mean_difference": -0.205, "mean_absolute_difference_as_percent_of_the_mean_size": 15.5, "mean_absolute_difference_in_changes_between_members_as_percent_of_their_mean_size": 10.0}}}, {"quantity": "the classical barrier to capturing an electron, in eV, where the level is in the gap and the curves give one under 2.5", "methods_and_checks": ["DFT, in supercells of 120 to 224 sites, with the screened hybrid HSE06, r²SCAN with 1/ε∞ of exact exchange (DD-r²SCAN), the middle-range hybrid HISS and plain r²SCAN. Each has its own band edges and its own curves, along the line between the two charges' minima. A small v is a vacancy. These missed their lab check: half of 16 in HSE06 were 0.12 to 2.3 eV where the measured activation energy is under 0.09, so a high one doesn't show that the real capture is slow."], "members": [{"member": "(+1/0)", "note": "Its own record has further notes. In Si_Hf(+1), Si has left its site. In Si_Hf(0), Si has left its site."}, {"member": "(-1/-2)", "note": "Its own record has further notes.", "HSE06": 0.04, "DD-r²SCAN": 0.02, "HISS": 0.06}]}, {"quantity": "the classical barrier to capturing a hole, in eV, where the level is in the gap and the curves give one under 2.5", "methods_and_checks": ["DFT, in supercells of 120 to 224 sites, with the screened hybrid HSE06, r²SCAN with 1/ε∞ of exact exchange (DD-r²SCAN), the middle-range hybrid HISS and plain r²SCAN. Each has its own band edges and its own curves, along the line between the two charges' minima. A small v is a vacancy. These missed their lab check: half of 16 in HSE06 were 0.12 to 2.3 eV where the measured activation energy is under 0.09, so a high one doesn't show that the real capture is slow."], "members": [{"member": "(+1/0)", "note": "Its own record has further notes. In Si_Hf(+1), Si has left its site. In Si_Hf(0), Si has left its site. HSE06's, DD-r²SCAN's and r²SCAN's rest on an extended curve.", "HSE06": 0.02, "DD-r²SCAN": 0.0, "HISS": 0.0}, {"member": "(-1/-2)", "note": "Its own record has further notes. HSE06's is over 2.5."}]}]}